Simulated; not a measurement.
{"formula": "Li4RaBi2", "space_group": "R-3m", "property": "refractive index and optical absorption", "method": {"name": "r²SCAN+rVV10 by independent particles, moved to HSE06's gap, without excitons, local fields, phonons or spin–orbit coupling", "program": "dft", "known_error": "In our test on PbTe, whose gap spin–orbit coupling nearly closes, this method falsely made it a solar cell of 28% efficiency."}, "notes": ["If p, d or f levels of Bi form a band edge, spin–orbit coupling mixes them, which can shrink the spread between polarisations.", "The onsets share the error of HSE06's gap. In our tests on 56 compounds of Tl, Pb or Bi, HSE06 without spin–orbit coupling missed the measured gap by 0.5 eV on average, and was usually too wide.", "The remaining notes are on the crystal's structure and ground state.", "Nearly all the compounds of Ra from which the hull is built are copies of like elements' compounds, so a missing competing phase is likelier than usual.", "The ground state's two gaps alone don't show whether spin–orbit coupling has inverted the bands.", "Without spin–orbit coupling, the gap in r²SCAN+rVV10 of a compound of Pb, Bi or Po can be far wider than the real one, as it is in PbTe and Bi₂Te₃.", "With spin–orbit coupling a gap in r²SCAN+rVV10 is usually too narrow, unless the bands are inverted, so it needn't be nearer the real one than the gap without."], "caution": "Some of these results are doubtful; see the notes after them.", "structure": {"cell": {"a": 4.884, "c": 27.253}, "sites": [["Li", "6c", 0, 0, 0.1377], ["Li", "6c", 0, 0, 0.4362], ["Ra", "3a", 0, 0, 0], ["Bi", "6c", 0, 0, 0.2433]], "relaxed_in": "r²SCAN+rVV10", "starting_structure": "a guess, made by putting other elements into another crystal's structure, with its cell estimated from like compounds, by learned potentials and a fit to DFT's volumes"}, "values": {"refractive_index_at_long_wavelengths": 3.15, "electronic_permittivity": 9.95, "refractive_index_at_589_nm": 4.04, "refractive_index_at_589_nm_by_polarisation": {"across c": 3.95, "along c": 4.22}, "birefringence_at_long_wavelengths": 0.152, "birefringence_at_589_nm": 0.265, "abbe_number": null, "onset_of_direct_absorption_at_1_per_μm_eV": 1.23, "onset_above_band_gap_eV": 0.38, "onset_of_direct_absorption_at_10_per_μm_eV": 1.78, "direct_absorption_at_589_nm_per_μm": 25, "efficiency_of_an_ideal_solar_cell_0.5_μm_thick_by_direct_absorption_percent": 21.9}, "ground_state": {"method": "r²SCAN+rVV10", "program": "dft", "energy_above_hull_meV_per_atom": 0, "magnetic_order": "none"}, "notes_on_the_results": {"notes": ["Spin–orbit coupling takes much of HSE06's gap, so this spectrum, which lacks it, may be far from the real one.", "Every transition is moved up by 0.04 eV, which makes the least direct gap 0.95 eV, as in HSE06. The band gap in HSE06 is 0.85 eV, and without phonons nothing is absorbed between the two.", "The transition across r²SCAN+rVV10's least direct gap, at Γ, is allowed: its Kane energy 2|p|²/m is 3.15 eV, as a mean over polarisations (4.7 across c and 0.00 along c). That is summed over the 2 transitions within about 0.03 eV of the lowest.", "Some polarisation reaches 1 per μm at 1.12 eV, and at 1.24 eV all of them do, a spread of 0.12 eV. By axis, it is first reached at 1.12 eV across c and 1.24 eV along c.", "Up to 8 eV, the mean ε₂, smoothed by 0.1 eV, has peaks of 12 at 2.4 eV, 13 at 3.2 eV and 11 at 4.6 eV.", "Light of 589 nm lies above the direct gap, so the index there is the real part of a complex one, which we haven't tested and which can change fast with the wavelength. The mean index doesn't rise from 656 nm to 486, where it is 4.07 and 3.35, so it has no Abbe number.", "Sunlight (AM1.5G) offers 52.2 mA/cm² above the band gap of 0.85 eV, of which a film 500 nm thick on a mirror, with no reflection at its front, absorbs 42.2 by direct transitions. With only the radiative loss of a perfect absorber with that gap, a film's efficiency would be 21.9%.", "Spin–orbit coupling, which is left out, narrows the least direct gap by 0.61 eV, and may move the onsets by as much. A solar cell's efficiency could be far from this one.", "Spin–orbit coupling may invert these bands, which would make this spectrum's edge false."]}, "run_times": {"this_property": ["HSE06 single point with band energies (7 atoms, 100 k-points, bands at 1 k-point): 12 s on 16 vCPUs (Intel Xeon).", "r²SCAN+rVV10 single point with independent-particle optics, 2 runs (7 atoms, 196 k-points): 19 s (1 k-point for the optics, 17 empty bands) and 3.8 min (40 empty bands, k·p interpolation between the k-points) on 4 vCPUs (Intel Xeon).", "Together these used 20 vCPU-minutes."]}}